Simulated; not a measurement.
{"formula": "KReO4", "space_group": "I4_1/a", "property": "electric field gradients and quadrupole couplings", "method": {"name": "r²SCAN", "program": "dft", "known_error": "In our tests on 74 crystals, 83 quadrupole couplings of various elements lay typically 10% from the measured ones, and within 25% four times in five, though small ones can be far off."}, "notes": ["The gradients are for atoms at rest. Vzz is the tensor's principal value of largest size. A coupling is the size of eQVzz/h, for the isotope's tabulated quadrupole moment Q (Stone, IAEA, INDC(NDS)-0833, 2021). The gradients are calculated with harder PAW data than usual, which can change the gradients at elements other than Re by about a tenth.", "Spin–orbit coupling is left out, which can move the gradients at and beside Re. In our tests it moved some heavy elements' by next to nothing, and Bi's in Bi₂Se₃ by over half.", "The remaining notes are on the crystal's structure and ground state.", "The gap in r²SCAN is typically 20 to 30% too narrow, by our tests."], "values": {"sites": {"K": {"Vzz_1e21_V_per_m2": -0.81, "asymmetry": 0.0, "isotope": "39K", "quadrupole_coupling_size_MHz": 1.19, "highest_NQR_line_MHz": 0.593}, "Re": {"Vzz_1e21_V_per_m2": 3.77, "asymmetry": 0.0, "Vzz_axis": "along c", "isotope": "187Re", "quadrupole_coupling_size_MHz": 177, "highest_NQR_line_MHz": 53.0}, "O": {"Vzz_1e21_V_per_m2": 2.95, "asymmetry": 0.18, "isotope": "17O", "quadrupole_coupling_size_MHz": 1.83, "highest_NQR_line_MHz": 0.544}}}, "structure": {"origin_choice": 2, "cell": {"a": 5.699, "c": 12.495}, "sites": [["K", "4a", 0, 0.25, 0.125], ["Re", "4b", 0, 0.25, 0.625], ["O", "16f", 0.1244, 0.0336, 0.7039]], "relaxed_in": "r²SCAN", "starting_structure": "a measured one from the Crystallography Open Database"}, "ground_state": {"method": "r²SCAN", "program": "dft", "energy_above_hull_meV_per_atom": 0, "magnetic_order": "none"}, "notes_on_the_results": {"notes": ["By Löwdin's projections, Re's d orbitals hold 4.59 electrons, and dxy + dx²−y² − (dxz + dyz)/2 − dz² is +0.01, with z along the axis of Vzz. These counts move charge from anions to cations, so they compare only between sites with like neighbours, and to about 0.03 electron. A positive imbalance makes Vzz more positive, but uneven p orbitals, which aren't counted, often outweigh it.", "The remaining notes are on the crystal's structure and ground state.", "An estimate puts this formula's other structure higher. It rests on a stored DFT result in the DFT code's r²SCAN+rVV10, shifted by a fit to the scale of the DFT code's r²SCAN. Only the shift depends on a structure that a learned potential relaxed."]}, "run_times": {"this_property": ["r²SCAN single point with electric field gradients (12 atoms, 200 k-points, 800 eV cutoff): 23 s on 4 vCPUs (AMD EPYC).", "r²SCAN single point (12 atoms, 200 k-points): 8 s on 4 vCPUs (AMD EPYC).", "Together these used 2.1 vCPU-minutes."]}}